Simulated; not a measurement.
{"formula": "Sr2RhHfO6", "space_group": "Fm-3m", "property": "magnetocrystalline anisotropy and orbital moments", "method": {"name": "r²SCAN with spin–orbit coupling, by second variation with a local stand-in for r²SCAN's exchange–correlation kernel in the spins' response", "program": "dft", "known_error": "On 20 ferromagnetic metals in our tests, given their measured structures and orders, it had the measured easy direction for 15 and the anisotropy constant within a factor of two for 10, but another order can reverse its sign."}, "notes": ["These values belong to the calculated collinear order, which may well not be the real one, and another order would have others.", "The finest k-mesh has 343 points, with 80 empty bands and a smearing of 0.1 eV.", "By its cubic symmetry the crystal has no anisotropy of second order.", "The remaining notes are on the crystal's structure and ground state.", "Without a U, r²SCAN can turn an insulating oxide or halide with moments into a metal.", "The magnetic orders were compared without spin–orbit coupling, which is strong on Rh, and can change which is lowest.", "r²SCAN can give a metal moments that are too large, or that the real one lacks, and can choose the wrong order."], "caution": "The crystal's structure or ground state is in some doubt; see the notes after the results.", "values": {"anisotropy_constant_MJ_per_m3": null}, "structure": {"cell": {"a": 8.019}, "sites": [["Sr", "8c", 0.25, 0.25, 0.25], ["Rh", "4a", 0, 0, 0], ["Hf", "4b", 0.5, 0.5, 0.5], ["O", "24e", 0.2456, 0, 0]], "relaxed_in": "r²SCAN", "starting_structure": "a calculated one from the Alexandria database"}, "ground_state": {"method": "r²SCAN", "program": "dft", "energy_above_hull_meV_per_atom": 9, "magnetic_order": "ferromagnetic"}, "notes_on_the_results": {"notes": ["None of the figures below is given as a value, since it is an oxide or a halide that comes out as a metal, which is often false and then spoils the anisotropy.", "Spin–orbit coupling is added to the collinear state by second variation. In r²SCAN the spin moments within atomic spheres are Rh 0.50, O 0.07 μB. The net spin moment gives μ₀M = 0.09 T.", "Orbital moments within atomic spheres, in second variation, with the spins along a, and positive where parallel to the atom's spin: Rh 0.083; O 0.005 μB.", "The remaining notes are on the crystal's structure and ground state.", "The Rh ions lie on a symmetry axis and, by a rough count from the net moment, may have their d level partly filled. Uniform strains that split it led to no clearly lower state, but no run started from a Jahn–Teller distortion that alternates from ion to ion. So r²SCAN could have missed a gap that needs such a distortion, or an order of the orbitals or charges."]}, "run_times": {"this_property": ["r²SCAN single point with force-theorem magnetic anisotropy (10 atoms, 7×7×7 k-mesh, spin-polarised): 23 s on 4 vCPUs (Intel Xeon)."]}}